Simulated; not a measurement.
{"formula": "Na3AgCl6", "space_group": "P2_1/c", "property": "relaxed structure and formation energy", "method": {"name": "r²SCAN+rVV10", "program": "dft"}, "notes": ["A learned potential took the relaxation's first steps, and DFT finished it. No distortion of lower symmetry was looked for, except any that an order of spins or orbitals brings, so the crystal may be unstable against one.", "The hull is built from a list of measured and predicted phases of these elements, in the same method. Most of those were relaxed by a learned potential and then loosely by DFT, which in a few left the potential's cell as it was.", "In our tests the cohesive energies of 22 transition metals missed by 0.4 eV per atom on average, and a compound carries its elements' errors in proportion.", "A label such as Na1 counts that element's sites, in the structure's order.", "The formation energy is relative to bcc Na, fcc Ag and Cl₂ molecules.", "Our list of phases has no other structure of this formula, so none was compared."], "caution": "Some of these results are doubtful; see the notes after them.", "structure": {"cell": {"a": 6.423, "b": 6.836, "c": 11.623, "beta": 113.81}, "sites": [["Na", "2a", 0, 0, 0], ["Na", "4e", 0.2894, 0.105, 0.7674], ["Ag", "2d", 0.5, 0, 0.5], ["Cl", "4e", 0.1143, 0.0241, 0.2452], ["Cl", "4e", 0.2954, 0.6802, 0.0929], ["Cl", "4e", 0.3972, 0.2068, 0.0673]], "relaxed_in": "r²SCAN+rVV10", "before_relaxation": {"source": "a calculated one from the Alexandria database", "space_group": "P2_1/c", "cell": {"a": 6.513, "b": 6.964, "c": 12.313, "beta": 111.57}, "sites": [["Na", "2a", 0, 0, 0], ["Na", "4e", 0.2787, 0.1079, 0.7565], ["Ag", "2d", 0.5, 0, 0.5], ["Cl", "4e", 0.1076, 0.018, 0.2326], ["Cl", "4e", 0.3165, 0.6902, 0.0981], ["Cl", "4e", 0.3943, 0.2179, 0.0723]]}}, "values": {"formation_energy_eV_per_atom": -1.42, "energy_above_hull_meV_per_atom": 62, "cohesive_energy_eV_per_atom": 2.86, "band_gap_eV": 0.62, "gap_is_direct": false, "least_direct_gap_eV": 0.66, "density_g_per_cm3": 2.77, "volume_Å3_per_atom": 23.34, "magnetic_order": "none", "dimensions_of_bonding": 3, "is_polar": false, "nearest_neighbours_Å": {"Ag–Cl": 2.34, "Na–Cl": 2.65}, "neighbours": {"Na1": "6 Cl (2 at 2.65, 2 at 2.74 and 2 at 2.81 Å) [NaCl₆ octahedron, angles 78 to 102°]", "Na2": "7 Cl at 2.69 to 3.34 Å [1 more Cl at 3.99 Å]", "Ag": "6 Cl (2 at 2.34, 2 at 2.36 and 2 at 3.00 Å) [AgCl₆ octahedron, uneven bonds, angles 85 to 95°]", "Cl1": "3 Na (1 at 2.65, 1 at 2.69 and 1 at 2.74 Å) and 1 Ag at 3.00 Å", "Cl2": "1 Ag at 2.36 Å and 3 Na (1 at 2.81, 1 at 2.82 and 1 at 2.90 Å)", "Cl3": "1 Ag at 2.34 Å and 4 Na at 2.74 to 3.34 Å"}, "shortest_distances_of_other_pairs_Å": {"Na–Ag": 3.67, "Na–Na": 3.92}, "lowest_mixture_of_other_formulas": [{"formula": "NaAgCl3", "space_group": "P2_1/c", "share_of_atoms": 0.5, "formation_energy_eV_per_atom": -1.205, "structure_is_by_analogy": true}, {"formula": "NaCl", "space_group": "Fm-3m", "share_of_atoms": 0.4, "formation_energy_eV_per_atom": -2.147, "structure_is_from": "the Materials Project"}, {"formula": "Cl2", "space_group": "Cmce", "share_of_atoms": 0.1, "formation_energy_eV_per_atom": -0.207, "structure_is_from": "the Materials Project"}], "energy_above_that_mixture_meV_per_atom": 62}, "notes_on_the_results": {"notes": ["With a gap as narrow as this crystal's, r²SCAN+rVV10 can put the wrong valley lowest, as it does in Ge.", "Through its 6 Cl, Na1 shares edges with 6 Na, and corners with 2 Na (Na–Cl–Na 128°) and 6 Ag. Through its 7 Cl, Na2 shares a face with 1 Ag, edges with 6 Na and 1 Ag, and corners with 5 Na and 2 Ag. Through its 6 Cl, Ag shares faces with 2 Na, edges with 2 Na, and corners with 10 Na.", "No moments survive from a start with parallel spins.", "The band gap is indirect, from a point near k = (0.29, 0, −0.65) to a point near k = (0.26, 0.38, −0.44). The least direct gap lies at a point near k = (0.48, 0.27, 0.05). Here k is in the reciprocal axes of the conventional cell.", "At its size, the gap in r²SCAN+rVV10 is typically 20 to 40% too narrow, by our tests, and can be under half the real one."], "on_the_method": {"known_error": "On compounds with a large volume per atom in our tests, it missed measured formation enthalpies by 0.06 eV per atom and volumes by 1.7% on average. Its competing phases and elements may have used any of our builds. Put on one zero, their energies agreed within 0.13 meV per atom in nine of ten, but about one magnetic run in fifty ended in another state."}}, "run_times": {"relaxation_and_ground_state": ["The learned potential PET-MAD, first guess at the structure, which DFT may not use (20 atoms): 19 s on 4 vCPUs (AMD EPYC).", "r²SCAN+rVV10 single point, 3 runs (20 atoms): from 5 s (24 k-points, spin-polarised) to 19 s (96 k-points) on 16 vCPUs, summing to 37 s.", "r²SCAN+rVV10 relaxation (20 atoms, 48 k-points, 6 steps): 17 s on 16 vCPUs (Intel Xeon).", "r²SCAN+rVV10 single point with band energies, 3 runs (20 atoms, 60 k-points): from 6 s (bands at 15 k-points) to 28 s (bands at 79 k-points) on 16 vCPUs, summing to 51 s.", "Together these used 29 vCPU-minutes."]}}